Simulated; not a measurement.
{"material": "amorphous SiO₂/largely crystalline HfO₂ with an oxide layer of La", "family": "dipole layers between amorphous silica and largely crystalline hafnia", "design": {"dopant": "La", "codopant": null, "share": 50}, "added_cations_1e14_per_cm2": {"La": 7.26}, "method": "Learned potentials made this structure. NEP89 quenched the two films, and PET-MAD relaxed them, and then, with every mass set to 25 u, melted the middle of the stack at 5000 K, held it at 3200 K for 4.5 ps, cooled it to 1400 K in 9 ps and then to 100 K, and relaxed it. r²SCAN at 500 eV (PAW, Γ point, dipole correction) then relaxed it for up to 12 steps, towards 0.12 eV/Å. Atoms tagged 0 stayed where the potentials put them, and those tagged 2 moved as one body. The undoped stacks' and crystalline oxides' values were calculated beforehand in the DFT code, with the same PAW files. A threshold shift is the vacuum step of a blank, which is the same stack with a layer of HfO₂, less this stack's.", "check_against_measurements": "This method missed its check: for six elements, differences between mean shifts were 0.32 V off, where 0.25 was allowed and predicting no change gives 0.44. That supports a large change's direction, and not its size. The other quantities are unchecked.", "limits": "There is no silicon channel, gate metal or fixed charge, and the layer was put at the interface by hand. The potentials have no explicit long-range electrostatics. PET-MAD's energies favour large dipoles more than r²SCAN's do, so it probably exaggerates differences between layers. The slab's free faces can set its gap. The melt's height is fixed by an assumed volume for each oxide, which the added thickness mostly repeats.", "note": "This is one small glass. Its step scatters from glass to glass by 0.6 to 1.2 V, depending on the layer, so only the mean of many is a prediction. A state's shares are as the DFT code divides it among the atoms, and another division would give other shares.", "zero_of_the_shifts": "The blank only adds HfO₂ to HfO₂, which should shift nothing, yet its vacuum step lies 0.26 ± 0.05 V from that of the stack with no layer, for an unknown cause. So the zero of these shifts is unsure by about that much, and those from the blank were mostly more negative than the measured ones.", "threshold_shift_of_all_cells_V": {"mean": -0.573, "standard_error": 0.06, "cells": 127, "mean_from_the_stack_with_no_layer": -0.309}, "r2SCAN": {"vacuum_step_hafnia_less_silica_eV": -0.165, "slab_gap_eV": 3.809, "highest_filled_state_shares": {"O": 0.91, "Si": 0.0, "Hf": 0.05, "La": 0.05}, "lowest_empty_state_shares": {"O": 0.07, "Si": 0.01, "Hf": 0.0, "La": 0.92}, "threshold_shift_V": -1.174, "largest_force_left_eV_per_angstrom": 0.111, "dopants": {"La": {"effective_coordination_number": 5.29, "oxygen_bond_angstrom": 2.424, "share_of_its_oxygens_on_Si": 0.56, "share_of_its_oxygens_on_Hf": 0.62}}, "Si_O_Si_bridges": 39, "oxygens_on_one_Si": 18, "O_O_bonds": 0}, "structure_from_the_learned_potentials": {"cell_angstrom": [10.5, 10.5, 30.0], "elements": "O Si O O O O Si O O O Si O O O Si O O Si O Si O Si O O O Si O Si Si O Si Si O O O O Si O O O O O Si O O O O O Si Si Si Si O O O O O O O O Si O O Si Si Si O O Si O Si O Hf O O O Hf Hf Hf O O O Hf Hf O O O Hf Hf O O Hf O O O O Hf O O Hf Hf Hf O O O O O O Hf O Hf O O O O O Hf O Hf Hf O Hf O Hf O O O O O O Hf O Hf O O O O O Hf Hf O O O O O La La La O La La O O La O O O O La O O La O O", "tags": "10101111011001011011101010001011110111000010000100101010010000010110110022222221112212211212111112211222112221112121212121212121221122121211121111111111111111111111", "positions_angstrom": [[4.932, 8.715, 13.554], [9.276, 6.598, 9.005], [1.322, 10.192, 10.526], [2.996, 5.014, 5.288], [1.748, 9.479, 13.525], [9.886, 9.163, 14.531], [8.961, 5.337, 11.753], [10.331, 0.457, 12.714], [1.563, 6.036, 7.019], [8.787, 6.425, 10.533], [0.131, 0.639, 11.137], [9.256, 2.443, 7.573], [2.486, 1.594, 9.013], [7.546, 1.634, 11.682], [8.118, 1.306, 7.462], [9.305, 0.356, 10.281], [6.963, 5.403, 14.854], [5.619, 5.34, 8.559], [3.697, 0.362, 11.406], [2.784, 0.347, 10.09], [7.67, 10.326, 13.579], [3.418, 9.474, 7.542], [5.738, 1.673, 13.642], [8.483, 7.932, 8.487], [7.395, 2.762, 19.702], [4.455, 5.193, 5.991], [5.246, 6.572, 5.629], [1.819, 4.564, 6.356], [7.306, 1.404, 13.3], [4.248, 5.209, 7.649], [6.38, 3.078, 18.443], [0.834, 3.586, 10.47], [3.094, 6.66, 11.656], [10.084, 4.328, 11.17], [0.328, 7.123, 8.952], [8.058, 2.336, 14.417], [0.471, 10.314, 14.067], [2.252, 4.255, 10.902], [0.644, 3.569, 8.86], [4.739, 2.2, 7.705], [10.146, 8.079, 6.578], [4.772, 8.794, 6.966], [2.816, 5.456, 14.936], [6.522, 4.073, 8.04], [7.016, 1.912, 6.428], [3.622, 9.763, 9.145], [6.17, 6.789, 8.087], [6.789, 9.836, 10.593], [5.922, 2.996, 6.949], [5.887, 7.631, 6.714], [7.68, 0.643, 10.371], [8.675, 8.676, 7.061], [5.617, 7.69, 16.516], [8.685, 10.321, 7.11], [0.789, 2.102, 11.051], [0.257, 4.085, 6.253], [2.465, 3.141, 6.877], [9.601, 6.048, 13.062], [2.119, 8.528, 7.395], [7.323, 1.287, 8.876], [10.026, 3.853, 7.706], [3.101, 0.407, 6.809], [5.366, 3.873, 5.689], [6.0, 5.261, 11.718], [0.922, 7.451, 7.458], [8.249, 9.451, 14.824], [2.346, 4.501, 16.104], [9.201, 5.213, 8.106], [3.148, 5.069, 11.987], [5.568, 5.454, 10.144], [3.167, 1.871, 7.557], [7.318, 8.254, 6.224], [9.69, 2.424, 23.182], [8.335, 9.428, 24.643], [3.084, 5.924, 24.652], [8.334, 5.923, 24.644], [9.702, 5.923, 23.175], [7.033, 4.171, 24.282], [9.702, 9.425, 23.174], [2.082, 2.611, 20.531], [3.479, 7.674, 18.462], [6.913, 4.262, 17.419], [1.788, 7.673, 24.282], [7.04, 7.674, 24.274], [2.391, 4.876, 19.055], [8.276, 0.688, 22.692], [5.885, 2.426, 24.71], [2.457, 0.826, 16.888], [0.997, 4.644, 17.616], [3.026, 4.166, 22.701], [4.978, 3.764, 18.976], [1.78, 0.676, 24.29], [10.097, 3.961, 19.111], [1.098, 2.232, 17.696], [9.418, 0.711, 18.943], [3.982, 9.42, 21.0], [3.253, 0.781, 20.508], [0.632, 2.424, 24.712], [5.555, 4.171, 22.898], [8.661, 4.318, 20.51], [3.535, 4.049, 20.432], [4.45, 5.924, 23.18], [0.306, 4.171, 22.899], [5.894, 5.929, 24.702], [3.704, 1.767, 15.707], [4.655, 4.443, 12.23], [3.039, 7.676, 22.698], [5.554, 0.678, 22.898], [4.438, 2.425, 23.189], [9.937, 4.093, 16.302], [0.013, 9.242, 19.307], [9.503, 6.022, 21.106], [5.896, 9.422, 24.704], [9.503, 2.388, 21.102], [5.565, 7.676, 22.886], [6.371, 8.005, 19.43], [7.033, 0.677, 24.281], [1.077, 9.525, 17.568], [4.45, 9.426, 23.182], [2.205, 8.01, 16.955], [3.076, 2.427, 24.67], [3.118, 7.694, 20.496], [8.277, 4.165, 22.693], [0.43, 2.072, 19.617], [0.643, 5.927, 24.706], [3.643, 0.608, 18.523], [3.084, 9.427, 24.654], [0.78, 0.843, 15.262], [0.306, 0.678, 22.899], [3.025, 0.688, 22.703], [8.055, 7.493, 20.414], [4.157, 5.962, 20.964], [1.782, 4.171, 24.288], [8.327, 2.426, 24.661], [2.196, 6.989, 15.005], [0.317, 7.675, 22.889], [9.149, 9.465, 20.976], [8.29, 7.676, 22.688], [8.096, 0.788, 20.543], [5.807, 7.13, 14.616], [6.468, 0.148, 19.868], [0.642, 9.421, 24.705], [4.468, 2.305, 21.11], [0.724, 6.566, 17.183], [7.487, 4.61, 11.881], [5.858, 9.866, 17.87], [9.249, 1.881, 16.463], [5.752, 3.361, 15.358], [4.42, 5.54, 14.934], [5.12, 8.572, 11.222], [8.989, 5.956, 15.511], [2.307, 4.979, 13.417], [8.024, 10.212, 16.217], [3.883, 0.228, 13.891], [1.257, 7.971, 20.167], [3.196, 9.581, 16.073], [9.111, 7.905, 18.831], [7.261, 5.614, 19.96], [1.205, 7.379, 12.852], [1.297, 0.255, 20.109], [7.694, 7.947, 14.74], [5.559, 6.18, 18.339], [6.036, 6.7, 12.406], [6.324, 1.823, 17.405]]}, "structure_after_r2SCAN": {"cell_angstrom": [10.5, 10.5, 30.0], "elements": "O Si O O O O Si O O O Si O O O Si O O Si O Si O Si O O O Si O Si Si O Si Si O O O O Si O O O O O Si O O O O O Si Si Si Si O O O O O O O O Si O O Si Si Si O O Si O Si O Hf O O O Hf Hf Hf O O O Hf Hf O O O Hf Hf O O Hf O O O O Hf O O Hf Hf Hf O O O O O O Hf O Hf O O O O O Hf O Hf Hf O Hf O Hf O O O O O O Hf O Hf O O O O O Hf Hf O O O O O La La La O La La O O La O O O O La O O La O O", "tags": "10101111011001011011101010001011110111000010000100101010010000010110110022222221112212211212111112211222112221112121212121212121221122121211121111111111111111111111", "positions_angstrom": [[4.644, 8.695, 13.422], [9.276, 6.598, 9.005], [1.252, 10.175, 10.432], [2.996, 5.014, 5.288], [1.475, 9.443, 13.478], [9.581, 9.216, 14.495], [8.928, 5.333, 11.734], [10.122, 0.397, 12.58], [1.563, 6.036, 7.019], [8.779, 6.428, 10.517], [0.049, 0.615, 11.049], [9.256, 2.443, 7.573], [2.486, 1.594, 9.013], [7.414, 1.635, 11.571], [8.118, 1.306, 7.462], [9.251, 0.336, 10.167], [6.681, 5.44, 14.619], [5.619, 5.34, 8.559], [3.591, 0.35, 11.389], [2.725, 0.336, 10.06], [7.415, 10.333, 13.424], [3.418, 9.474, 7.542], [5.48, 1.662, 13.45], [8.483, 7.932, 8.487], [7.008, 2.888, 19.457], [4.455, 5.193, 5.991], [5.246, 6.572, 5.629], [1.819, 4.564, 6.356], [7.056, 1.41, 13.162], [4.248, 5.209, 7.649], [5.993, 3.203, 18.204], [0.827, 3.569, 10.468], [3.02, 6.641, 11.508], [10.115, 4.372, 11.176], [0.328, 7.123, 8.952], [7.778, 2.36, 14.261], [0.193, 10.3, 13.977], [2.293, 4.16, 10.833], [0.644, 3.569, 8.86], [4.739, 2.2, 7.705], [10.146, 8.079, 6.578], [4.772, 8.794, 6.966], [2.539, 5.487, 14.826], [6.522, 4.073, 8.04], [7.016, 1.912, 6.428], [3.622, 9.763, 9.145], [6.17, 6.789, 8.087], [6.776, 9.768, 10.488], [5.922, 2.996, 6.949], [5.887, 7.631, 6.714], [7.63, 0.598, 10.328], [8.675, 8.676, 7.061], [5.32, 7.782, 16.343], [8.685, 10.321, 7.11], [0.72, 2.077, 11.028], [0.257, 4.085, 6.253], [2.465, 3.141, 6.877], [9.51, 6.092, 13.03], [2.119, 8.528, 7.395], [7.323, 1.287, 8.876], [10.026, 3.853, 7.706], [3.101, 0.407, 6.809], [5.366, 3.873, 5.689], [5.968, 5.283, 11.702], [0.922, 7.451, 7.458], [7.944, 9.497, 14.714], [1.962, 4.502, 15.91], [9.201, 5.213, 8.106], [3.1, 5.073, 11.911], [5.512, 5.412, 10.128], [3.167, 1.871, 7.557], [7.318, 8.254, 6.224], [9.258, 2.567, 22.926], [7.903, 9.571, 24.386], [2.652, 6.067, 24.396], [7.903, 6.067, 24.388], [9.271, 6.066, 22.919], [6.601, 4.315, 24.025], [9.271, 9.568, 22.918], [1.69, 2.75, 20.292], [3.091, 7.799, 18.23], [6.528, 4.405, 17.208], [1.356, 7.817, 24.026], [6.608, 7.818, 24.018], [2.05, 5.034, 18.816], [7.844, 0.831, 22.436], [5.453, 2.569, 24.454], [2.103, 0.96, 16.696], [0.636, 4.729, 17.42], [2.595, 4.31, 22.445], [4.579, 3.856, 18.734], [1.348, 0.819, 24.033], [9.732, 4.091, 18.895], [0.732, 2.352, 17.492], [9.026, 0.846, 18.695], [3.564, 9.55, 20.748], [2.843, 0.913, 20.278], [0.2, 2.567, 24.456], [5.124, 4.315, 22.641], [8.272, 4.458, 20.265], [3.145, 4.176, 20.203], [4.019, 6.068, 22.924], [-0.125, 4.315, 22.643], [5.463, 6.072, 24.446], [3.365, 1.854, 15.502], [4.616, 4.494, 12.255], [2.607, 7.82, 22.442], [5.122, 0.821, 22.642], [4.006, 2.569, 22.933], [9.559, 4.172, 16.143], [-0.393, 9.376, 19.065], [9.102, 6.161, 20.851], [5.464, 9.566, 24.448], [9.101, 2.526, 20.858], [5.133, 7.819, 22.63], [5.942, 8.124, 19.228], [6.601, 0.82, 24.025], [0.686, 9.631, 17.332], [4.018, 9.569, 22.926], [1.822, 8.124, 16.747], [2.644, 2.57, 24.414], [2.703, 7.824, 20.264], [7.845, 4.308, 22.437], [0.038, 2.194, 19.409], [0.211, 6.071, 24.45], [3.277, 0.745, 18.313], [2.652, 9.57, 24.398], [0.494, 0.908, 15.092], [-0.126, 0.822, 22.642], [2.593, 0.831, 22.447], [7.646, 7.632, 20.169], [3.759, 6.1, 20.715], [1.35, 4.314, 24.032], [7.895, 2.569, 24.405], [1.939, 7.021, 14.841], [-0.115, 7.818, 22.633], [8.747, 9.598, 20.723], [7.858, 7.82, 22.432], [7.693, 0.928, 20.295], [5.527, 7.15, 14.493], [6.081, 0.274, 19.636], [0.21, 9.565, 24.449], [4.069, 2.432, 20.865], [0.354, 6.644, 16.936], [7.453, 4.616, 11.825], [5.435, 9.947, 17.657], [8.912, 1.954, 16.312], [5.474, 3.412, 15.141], [4.139, 5.587, 14.942], [5.041, 8.592, 11.161], [8.675, 6.072, 15.437], [2.178, 4.993, 13.277], [7.634, 10.284, 16.069], [3.615, 0.242, 13.82], [0.847, 8.1, 19.91], [2.896, 9.684, 15.943], [8.7, 8.046, 18.58], [6.877, 5.747, 19.707], [1.064, 7.384, 12.654], [0.897, 0.384, 19.872], [7.381, 8.004, 14.61], [5.137, 6.27, 18.145], [5.983, 6.756, 12.295], [5.966, 1.956, 17.156]]}, "run_times": ["melt and quench of 2 cells with the learned potential PET-MAD, 64 runs (164 atoms): 2,375 to 5,383 s each on 4 vCPUs (AMD EPYC, Intel Xeon).", "r²SCAN relaxation, 128 runs (164 atoms): 133 to 978 s each on 16 vCPUs (AMD EPYC, Intel Xeon).", "HSE06 single point, 4 runs (164 atoms): 462 to 799 s each on 16 vCPUs (AMD EPYC, Intel Xeon)."]}